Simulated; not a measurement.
{"formula": "TlCeW2O8", "space_group": "C2/c", "property": "Bader charges", "method": {"name": "r²SCAN+U (U = 1 eV on Ce and 3 eV on W), with Bader's analysis of the density", "program": "our DFT code", "known_error": "In our tests on over 100 crystals, our DFT code's and VASP's mean charges of an element differed by 0.01 e in the median, and by about 0.3 e at most, in perchlorates, where our DFT code's match a calculation with all the electrons."}, "notes": ["Sites are numbered by element in the order of the structure's list, and are given only where an element's atoms differ by 0.05 e or more.", "A Bader charge is not an oxidation state: in a salt it's usually smaller, and in an alloy it also counts how the atoms share the space.", "Our own script averages the atoms' charges, and gives any maximum of the density on a bond between two like atoms of a non-metal or metalloid to those atoms.", "The values leave out spin–orbit coupling.", "The remaining notes are on the crystal's structure and ground state.", "In our tests on UO₂, CeO₂ and CeF₃, the gap in r²SCAN+U was about 1 to 3 eV too narrow (against the measured gaps in Chen and Kaltsoyannis, J. Phys. Chem. C 126, 11426, 2022; Lukens et al., Chemical Science, 2023; and Itoh et al., Journal of Luminescence, 2009).", "With spin–orbit coupling a gap in r²SCAN+U is usually too narrow, so it needn't be nearer the real one than the gap without.", "r²SCAN+U can choose the wrong magnetic order, or give one to a crystal that really has none."], "caution": "The crystal's structure or ground state is in some doubt; see the notes after the results.", "values": {"mean_charges_e": {"Tl": 0.85, "Ce": 2.26, "W": 3.13, "O": -1.17}, "charges_of_unlike_sites_e": {"O1": -1.25, "O2": -1.12, "O3": -1.13, "O4": -1.18}, "mean_basin_volumes_Å3": {"Tl": 26.9, "Ce": 17.2, "W": 9.1, "O": 13.5}}, "structure": {"cell": {"a": 10.926, "b": 10.78, "c": 7.622, "beta": 130.55}, "sites": [["Tl", "4e", 0, 0.2087, 0.25], ["Ce", "4e", 0, 0.7751, 0.25], ["W", "8f", 0.1922, 0.4988, 0.7309], ["O", "8f", 0.0242, 0.3952, 0.9759], ["O", "8f", 0.1342, 0.0773, 0.6899], ["O", "8f", 0.1862, 0.4322, 0.4391], ["O", "8f", 0.2324, 0.1548, 0.1382]], "relaxed_in": "r²SCAN+U (U = 1 eV on Ce and 3 eV on W)", "starting_structure": "a calculated one from the Materials Project"}, "ground_state": {"method": "r²SCAN+U", "program": "our DFT code", "energy_above_hull_meV_per_atom": 0, "magnetic_order": "antiferromagnetic", "kind_of_order_is_decided_in_this_method": false}, "notes_on_the_results": {"notes": ["The remaining notes are on the crystal's structure and ground state.", "Learned potentials relaxed some other structures of this formula and put them higher, and DFT didn't calculate them, so one may still be lower.", "The magnetic order is undecided, since the lowest states are too close to rank with confidence.", "The gap depends on the order: in r²SCAN+U and on the same k-points, another state, with a net moment of 1.0 μB per formula unit, has a gap that is 0.05 eV narrower."]}, "run_times": {"this_property": ["Our DFT code, r²SCAN+U single point with Bader charges (24 atoms, 5×5×5 k-mesh, spin-polarised): 91 s on 16 vCPUs (Intel Xeon)."]}}